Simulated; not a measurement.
{"property": "hyperfine couplings of a paramagnetic defect, as ESR and ENDOR would see them", "host": "rutile GeO₂", "formula": "GeO2", "defect": "As on a site of Ge next to F on a site of O", "symbol": "As_Ge–F_O", "charge": 1, "spin_S": "1/2", "method": "Every coupling is calculated by DFT, and not measured, in the plane-wave PAW program VASP 6.6.1 (a patched build), with the tensors as in Szász, Hornos, Marsman and Gali (Phys. Rev. B 88, 075202). Each is under its method's name: the screened hybrid HSE06; DD-PBE0, an unscreened hybrid with a share of 1/ε∞ = 0.249 of exact exchange (with ε∞ from r²SCAN in our DFT code); the meta-GGA r²SCAN; or the GGA PBEsol. With less exact exchange a trapped carrier tends to spread further. The cell has 144 sites, on r²SCAN's lattice from our DFT code, with one mean-value k-point, a cutoff of 400 eV and the PAW files As_GW, F, Ge_d_GW and O. The starting structure and the spin came from an earlier search over sites, shapes and spins, in r²SCAN and HSE06 in our DFT code. HSE06 relaxed it at that spin, aiming at forces under 0.05 eV/Å. Each method was then made self-consistent at that one structure and spin, from HSE06's orbitals. To show the one k-point's error, which is probably smaller in the hybrids, PBEsol was also run on a 2×2×2 Monkhorst–Pack mesh. The contact term includes VASP's perturbative term for the core's polarisation at F and O, which VASP finds with a GGA's potential in every method. It leaves out the frozen core's polarisation at As and Ge. The calculation is scalar-relativistic, with no spin–orbit coupling, and so has no g shift and no orbital term. It has no vibrations either. Nuclear spins, moments and abundances are from EasySpin's table, after Stone (IAEA INDC(NDS)-0658 and 0650).", "lab_check": "For nuclei other than transition-metal guests' own, the method passed its check against 73 measured couplings of 45 centres: HSE06's median error in a coupling's size was 7%, with 65 within 30%. DD-PBE0's was 7%, r²SCAN's 10% and PBEsol's 19%. HSE06's median error in 16 measured quadrupole couplings' sizes was 8%, and 58 of 71 centres had the point group of their source's model. Signs weren't checked, and many of the measured values were read from abstracts or from others' tables. Another 8 measured centres have no finished calculation.", "known_error": "In tests in HSE06 on a few centres, the largest coupling of the atom with the most spin changed by up to 7% in a cell twice as large (5 centres, in SiC, AlN, Si₃N₄ and HfO₂), by up to 3% with a higher cutoff and finer grids (9 centres), and by under 1% when relaxed further (10). In the first two of those tests, weaker couplings changed by up to 11% and 6%. All of those were at the Γ point. For five more centres in smaller cells of InGaZnO₄, In₂O₃ and ZnO, three of them at a mean-value point, the higher cutoff and finer grids changed none by over 4%. In narrower gaps the spin reaches further, and the errors are larger: for Se⁺ in Si, in PBEsol, 512 sites on a mesh changed the nearest Si's coupling by about 20%, and a weaker one by over a factor of two. Each PAW file was tested on a few small radicals or free ions, against all-electron X2C in PySCF in the same functional, with the coupling's operator by our own code. Each isotope below has VASP's error in a for the worst test with s-like spin, and for the worst with pure p or d spin, whose a comes from polarisation alone, where there was such a test. Those errors are percentages of the all-electron HSE06 value, and a positive one lies on the side away from zero. With p or d spin, much of r²SCAN's and PBEsol's difference from HSE06 in a is this error in the core's treatment, so b and the atoms' spins compare the functionals more fairly. The field gradients weren't tested in that way. Quadrupole couplings of B, Zn, Ga, Ge and In may be somewhat off. Searching 61 defects again, with three times the random moves, found a lower state at 7 of their 183 stable charges (4%).", "definitions": "Couplings are for H = S·A·I, with the state's whole spin S, and include the sign of the isotope's magnetic moment. The isotropic part a is the contact term. The axial part b is half of the dipolar principal value of largest size, so an axial tensor has a + 2b along its axis and a − b across it. At g = 2, 28.0 MHz splits a line by 1 mT. Vzz is the electric field gradient's principal value of largest size, and η is |Vxx − Vyy|/|Vzz|. In the methods other than HSE06, b and Vzz are from the principal values whose axes lie nearest to HSE06's. An atom's spin is the net spin, in electrons, of all the space that is nearer to it than to any other atom, so a vacancy's is shared among its neighbours. The parts by angular momentum are those within its PAW sphere, which misses much of a diffuse orbital and can take in some of a neighbour's. Places are in Å from the defect's middle. They and the axes are in the Cartesian frame of the primitive cell below. A small v is a vacancy.", "notes": ["In the search this charge was never the lowest, at any Fermi level in the gap, so it would be seen only out of equilibrium, as after light or irradiation."], "structure_in_HSE06": {"in_words": "One F lies on a 3-fold site of O, with 2 Ge at 1.92 to 1.98 Å and 1 As at 2.25 Å. One As lies on a 6-fold site of Ge, with 5 O at 1.78 to 1.94 Å and 1 F at 2.25 Å. Those two atoms are 2.25 Å apart.", "atoms_as_element_x_y_z_spin": ["F -0.49 0.49 0.88 0.06", "As 0.49 -0.49 -0.88 0.34", "O 1.30 -1.30 -2.25 0.03", "O -0.41 0.41 -2.28 0.12", "Ge 0.50 -0.50 2.19 0.00", "O 1.81 0.92 -0.78 0.10", "O -0.92 -1.81 -0.78 0.10", "O 1.29 -1.29 0.70 0.13", "Ge -1.89 1.89 0.69 0.00", "O -2.65 0.94 2.10 0.00", "O -0.94 2.65 2.10 0.00", "O -0.90 -1.77 2.10 0.00", "O 1.77 0.90 2.10 0.00"]}, "spin_on_all_atoms_by_element": {"HSE06": {"As": 0.34, "F": 0.06, "Ge": 0.04, "O": 0.55}, "DD-PBE0": {"As": 0.34, "F": 0.06, "Ge": 0.04, "O": 0.56}, "r²SCAN": {"As": 0.33, "F": 0.06, "Ge": 0.05, "O": 0.55}, "PBEsol": {"As": 0.29, "F": 0.06, "Ge": 0.07, "O": 0.57}, "PBEsol on the mesh": {"As": 0.3, "F": 0.06, "Ge": 0.07, "O": 0.57}}, "isotopes": {"⁷⁵As": {"I": "3/2", "γ/2π_MHz/T": 7.315, "Q_barn": 0.314, "natural_abundance_percent": 100.0, "tests_on_radicals": {"with s-like spin": {"all_electron_a_in_HSE06_MHz": 1127, "VASP's_error_percent": {"HSE06": 2, "r²SCAN": -3, "PBEsol": 3}}, "with pure p spin": {"all_electron_a_in_HSE06_MHz": -25.0, "VASP's_error_percent": {"HSE06": 43, "r²SCAN": 218, "PBEsol": -30}}, "VASP's_error_in_b_in_HSE06_percent": 1}}, "¹⁹F": {"I": "1/2", "γ/2π_MHz/T": 40.078, "natural_abundance_percent": 100.0, "tests_on_radicals": {"with s-like spin": {"all_electron_a_in_HSE06_MHz": 999, "VASP's_error_percent": {"HSE06": -1, "r²SCAN": 7, "PBEsol": 0}}, "with pure p spin": {"all_electron_a_in_HSE06_MHz": 153, "VASP's_error_percent": {"HSE06": 32, "r²SCAN": 205, "PBEsol": 59}}, "VASP's_error_in_b_in_HSE06_percent": 1}}, "¹⁷O": {"I": "5/2", "γ/2π_MHz/T": -5.774, "Q_barn": -0.0256, "natural_abundance_percent": 0.038, "tests_on_radicals": {"with s-like spin": {"all_electron_a_in_HSE06_MHz": -275, "VASP's_error_percent": {"HSE06": 3, "r²SCAN": 15, "PBEsol": 6}}, "with pure p spin": {"all_electron_a_in_HSE06_MHz": -58.8, "VASP's_error_percent": {"HSE06": 5, "r²SCAN": 69, "PBEsol": 19}}, "VASP's_error_in_b_in_HSE06_percent": 2}}, "⁷³Ge": {"I": "9/2", "γ/2π_MHz/T": -1.49, "Q_barn": -0.19, "natural_abundance_percent": 7.73, "tests_on_radicals": {"with s-like spin": {"all_electron_a_in_HSE06_MHz": -209, "VASP's_error_percent": {"HSE06": -3, "r²SCAN": -4, "PBEsol": 0}}, "with pure p spin": {"all_electron_a_in_HSE06_MHz": -60.2, "VASP's_error_percent": {"HSE06": -12, "r²SCAN": -18, "PBEsol": 1}}, "VASP's_error_in_b_in_HSE06_percent": -1}}}, "about_the_shells": "No symmetry was imposed on the runs. The approximate point group has those of the crystal's operations that keep the nearby atoms within 0.07 Å (0.2 Å in a flexible network, if its bonds match), and the main spins and their couplings within 15%, in HSE06 or on a mesh if one was run. Spins and tensors are averaged over it, since the supercell and its k-point often have less symmetry than the defect. Where they split like nuclei by more than that, the group found is too low. A shell is the nuclei of one element that lie about as far from the defect's middle and whose principal values match within about 5% of the largest, by symmetry or by chance. Its values are their mean, and its place, neighbours and axis are those of one of them. Only the defect's own atoms, those with the most spin and the most strongly coupled are given, and none that lies nearly as close to the defect's image in the next cell. The values are for one frozen structure, whose spin can be gathered on fewer atoms than ESR finds. A real centre that hops or tunnels between like distortions shows their average, and one on another of the host's sites may differ.", "approximate_point_group": "Cs", "shells": [{"nucleus": "⁷⁵As", "count": 1, "role": "the defect's own and the one with the most spin in HSE06", "place_Å": "0.49 -0.49 -0.88", "neighbours": "5 O at 1.78 to 1.94 Å", "spin_on_each_atom": {"HSE06": 0.34, "DD-PBE0": 0.338, "r²SCAN": 0.329, "PBEsol": 0.295, "PBEsol on the mesh": 0.3}, "spin_in_its_sphere_in_HSE06": {"s": 0.278, "p": 0.055, "d": 0.002}, "isotropic_a_MHz": {"HSE06": 6979, "DD-PBE0": 6987, "r²SCAN": 6533, "PBEsol": 5939, "PBEsol on the mesh": 6049}, "axial_b_MHz": {"HSE06": 60.4, "DD-PBE0": 60.3, "r²SCAN": 58.5, "PBEsol": 41.1, "PBEsol on the mesh": 41.8}, "principal_values_in_HSE06_MHz": [7100, 6923, 6914], "axis_of_b_in_HSE06": "-0.49 0.49 0.72", "quadrupole_coupling_eQVzz/h_MHz": {"HSE06": -62.4, "DD-PBE0": -62.2, "r²SCAN": -58.5, "PBEsol": -45.5, "PBEsol on the mesh": -45.3}, "η_in_HSE06": 0.33}, {"nucleus": "¹⁹F", "count": 1, "role": "the defect's own", "place_Å": "-0.49 0.49 0.88", "from_the_nearest_atom_with_the_most_spin_Å": 2.25, "neighbours": "2 Ge at 1.92 to 1.98 Å", "spin_on_each_atom": {"HSE06": 0.064, "DD-PBE0": 0.064, "r²SCAN": 0.063, "PBEsol": 0.059, "PBEsol on the mesh": 0.06}, "spin_in_its_sphere_in_HSE06": {"s": 0.005, "p": 0.039}, "isotropic_a_MHz": {"HSE06": 515, "DD-PBE0": 515, "r²SCAN": 536, "PBEsol": 433, "PBEsol on the mesh": 435}, "core's_part_of_a_in_HSE06_MHz": -56.1, "axial_b_MHz": {"HSE06": 93.8, "DD-PBE0": 94.0, "r²SCAN": 94.2, "PBEsol": 85.5, "PBEsol on the mesh": 87.0}, "principal_values_in_HSE06_MHz": [703, 423, 420], "axis_of_b_in_HSE06": "-0.38 0.38 0.84"}, {"nucleus": "¹⁷O", "count": 1, "place_Å": "1.29 -1.29 0.70", "from_the_nearest_atom_with_the_most_spin_Å": 1.94, "neighbours": "2 Ge at 1.86 to 1.94 Å and 1 As at 1.94 Å", "spin_on_each_atom": {"HSE06": 0.128, "DD-PBE0": 0.128, "r²SCAN": 0.124, "PBEsol": 0.118, "PBEsol on the mesh": 0.119}, "spin_in_its_sphere_in_HSE06": {"s": 0.013, "p": 0.103}, "isotropic_a_MHz": {"HSE06": -116, "DD-PBE0": -116, "r²SCAN": -119, "PBEsol": -105, "PBEsol on the mesh": -105}, "core's_part_of_a_in_HSE06_MHz": 15.9, "axial_b_MHz": {"HSE06": -21.2, "DD-PBE0": -21.3, "r²SCAN": -20.6, "PBEsol": -18.5, "PBEsol on the mesh": -18.8}, "principal_values_in_HSE06_MHz": [-159, -95.5, -94.8], "axis_of_b_in_HSE06": "0.44 -0.44 0.78", "quadrupole_coupling_eQVzz/h_MHz": {"HSE06": 9.0, "DD-PBE0": 8.99, "r²SCAN": 8.89, "PBEsol": 8.76, "PBEsol on the mesh": 8.73}, "η_in_HSE06": 0.11}, {"nucleus": "¹⁷O", "count": 2, "place_Å": "-0.92 -1.81 -0.78", "from_the_nearest_atom_with_the_most_spin_Å": 1.93, "neighbours": "2 Ge at 1.88 to 1.89 Å and 1 As at 1.93 Å", "spin_on_each_atom": {"HSE06": 0.098, "DD-PBE0": 0.098, "r²SCAN": 0.095, "PBEsol": 0.089, "PBEsol on the mesh": 0.091}, "spin_in_its_sphere_in_HSE06": {"s": 0.013, "p": 0.076}, "isotropic_a_MHz": {"HSE06": -116, "DD-PBE0": -116, "r²SCAN": -117, "PBEsol": -104, "PBEsol on the mesh": -104}, "core's_part_of_a_in_HSE06_MHz": 11.2, "axial_b_MHz": {"HSE06": -15.8, "DD-PBE0": -15.9, "r²SCAN": -15.4, "PBEsol": -13.5, "PBEsol on the mesh": -13.9}, "principal_values_in_HSE06_MHz": [-147, -100, -99.4], "axis_of_b_in_HSE06": "0.59 0.81 0.05", "quadrupole_coupling_eQVzz/h_MHz": {"HSE06": 8.22, "DD-PBE0": 8.21, "r²SCAN": 8.09, "PBEsol": 7.98, "PBEsol on the mesh": 7.96}, "η_in_HSE06": 0.3}, {"nucleus": "¹⁷O", "count": 1, "place_Å": "-0.41 0.41 -2.28", "from_the_nearest_atom_with_the_most_spin_Å": 1.9, "neighbours": "2 Ge at 1.86 to 1.93 Å and 1 As at 1.90 Å", "spin_on_each_atom": {"HSE06": 0.117, "DD-PBE0": 0.118, "r²SCAN": 0.114, "PBEsol": 0.106, "PBEsol on the mesh": 0.107}, "spin_in_its_sphere_in_HSE06": {"s": 0.011, "p": 0.094}, "isotropic_a_MHz": {"HSE06": -94.9, "DD-PBE0": -95.0, "r²SCAN": -97.9, "PBEsol": -81.7, "PBEsol on the mesh": -82.6}, "core's_part_of_a_in_HSE06_MHz": 14.9, "axial_b_MHz": {"HSE06": -19.7, "DD-PBE0": -19.8, "r²SCAN": -19.1, "PBEsol": -16.8, "PBEsol on the mesh": -17.1}, "principal_values_in_HSE06_MHz": [-134, -75.4, -75.0], "axis_of_b_in_HSE06": "0.35 -0.35 0.87", "quadrupole_coupling_eQVzz/h_MHz": {"HSE06": 8.45, "DD-PBE0": 8.43, "r²SCAN": 8.33, "PBEsol": 8.23, "PBEsol on the mesh": 8.2}, "η_in_HSE06": 0.12}, {"nucleus": "¹⁷O", "count": 1, "place_Å": "1.30 -1.30 -2.25", "from_the_nearest_atom_with_the_most_spin_Å": 1.78, "neighbours": "1 As at 1.78 Å and 2 Ge at 1.93 to 1.95 Å", "spin_on_each_atom": {"HSE06": 0.028, "DD-PBE0": 0.028, "r²SCAN": 0.025, "PBEsol": 0.03, "PBEsol on the mesh": 0.031}, "spin_in_its_sphere_in_HSE06": {"s": 0.003, "p": 0.023}, "isotropic_a_MHz": {"HSE06": -22.6, "DD-PBE0": -22.8, "r²SCAN": -22.9, "PBEsol": -27.3, "PBEsol on the mesh": -27.5}, "core's_part_of_a_in_HSE06_MHz": 3.59, "axial_b_MHz": {"HSE06": -5.52, "DD-PBE0": -5.58, "r²SCAN": -4.88, "PBEsol": -5.31, "PBEsol on the mesh": -5.43}, "principal_values_in_HSE06_MHz": [-33.6, -17.3, -16.8], "axis_of_b_in_HSE06": "-0.40 0.40 0.83", "quadrupole_coupling_eQVzz/h_MHz": {"HSE06": 8.48, "DD-PBE0": 8.46, "r²SCAN": 8.34, "PBEsol": 8.15, "PBEsol on the mesh": 8.13}, "η_in_HSE06": 0.49}, {"nucleus": "¹⁷O", "count": 2, "place_Å": "-2.63 -3.50 -0.77", "from_the_nearest_atom_with_the_most_spin_Å": 4.33, "neighbours": "3 Ge at 1.87 to 1.91 Å", "spin_on_each_atom": {"HSE06": 0.011, "DD-PBE0": 0.011, "r²SCAN": 0.011, "PBEsol": 0.012, "PBEsol on the mesh": 0.013}, "spin_in_its_sphere_in_HSE06": {"s": 0.002, "p": 0.008}, "isotropic_a_MHz": {"HSE06": -14.2, "DD-PBE0": -14.2, "r²SCAN": -16.2, "PBEsol": -17.6, "PBEsol on the mesh": -17.1}, "core's_part_of_a_in_HSE06_MHz": 1.09, "axial_b_MHz": {"HSE06": -1.77, "DD-PBE0": -1.77, "r²SCAN": -1.86, "PBEsol": -1.88, "PBEsol on the mesh": -2.09}, "principal_values_in_HSE06_MHz": [-17.7, -12.4, -12.4], "axis_of_b_in_HSE06": "0.75 0.66 -0.08", "quadrupole_coupling_eQVzz/h_MHz": {"HSE06": 8.09, "DD-PBE0": 8.07, "r²SCAN": 7.91, "PBEsol": 7.87, "PBEsol on the mesh": 7.88}, "η_in_HSE06": 0.06}, {"nucleus": "⁷³Ge", "count": 1, "place_Å": "0.42 -0.42 -3.72", "from_the_nearest_atom_with_the_most_spin_Å": 2.84, "neighbours": "6 O at 1.84 to 1.93 Å", "spin_on_each_atom": {"HSE06": 0.005, "DD-PBE0": 0.005, "r²SCAN": 0.006, "PBEsol": 0.008, "PBEsol on the mesh": 0.007}, "spin_in_its_sphere_in_HSE06": {"s": 0.004, "d": 0.001}, "isotropic_a_MHz": {"HSE06": -14.6, "DD-PBE0": -14.6, "r²SCAN": -18.4, "PBEsol": -22.8, "PBEsol on the mesh": -21.1}, "axial_b_MHz": {"HSE06": -0.14, "DD-PBE0": -0.14, "r²SCAN": -0.14, "PBEsol": -0.14, "PBEsol on the mesh": -0.15}, "principal_values_in_HSE06_MHz": [-14.8, -14.5, -14.4], "axis_of_b_in_HSE06": "-0.48 0.48 0.73", "quadrupole_coupling_eQVzz/h_MHz": {"HSE06": 20.6, "DD-PBE0": 20.6, "r²SCAN": 19.2, "PBEsol": 18.5, "PBEsol on the mesh": 18.4}, "η_in_HSE06": 0.43}], "agreement_between_methods": {"about": "Each is against HSE06. The overlap is 1 − Σ|s − s′|/Σ(|s| + |s′|) over all atoms, and is 1 where their spins are the same. The counts and the mean are over the shells above that have a principal value of 5 MHz or more in HSE06, and the mean is of the changes' sizes, in the principal value whose axis lies nearest to that of HSE06's largest. DD-PBE0 has nearly HSE06's share of exact exchange in this host, so their agreement is little test.", "DD-PBE0": {"overlap_of_the_atoms'_spins": 1.0, "shells_with_the_same_sign_of_a": "8 of 8", "same_strongest_shell": true, "mean_change_in_the_largest_principal_value_percent": 0}, "r²SCAN": {"overlap_of_the_atoms'_spins": 0.97, "shells_with_the_same_sign_of_a": "8 of 8", "same_strongest_shell": true, "mean_change_in_the_largest_principal_value_percent": 7}, "PBEsol": {"overlap_of_the_atoms'_spins": 0.91, "shells_with_the_same_sign_of_a": "8 of 8", "same_strongest_shell": true, "mean_change_in_the_largest_principal_value_percent": 19}}, "host_crystal": {"space_group": "P4_2/mnm", "primitive_cell_Å": ["0.0000 0.0000 2.8701", "4.4116 0.0000 0.0000", "0.0000 4.4116 0.0000"], "supercell_matrix": [[3, 0, 2], [-3, 2, 0], [-3, 0, 2]], "nearest_image_Å": 12.3}, "run_times": ["a rough start in PBEsol or PBEsol+U, an HSE06 relaxation, and the couplings in HSE06 and then in the three other methods, and in PBEsol on a mesh, in VASP (144 atoms): 10,808 s on 16 vCPUs (AMD EPYC)."]}